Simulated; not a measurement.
{"step": "Ni(cyclo[C(CHCH3)CHCHCHCH])(EtCp)* → Ni(EtCp)* + cyclo[C(CHCH3)CHCHCHCH]*", "abbreviations": {"EtCp": "ethylcyclopentadienyl, C7H9"}, "face": "NiAl(110)", "about": "Part of a network of reactions for the thermal atomic layer deposition of NiAl on itself. The slab was cut from the crystal at rev-vdW-DF2's lattice (a = 2.881 Å), and is 6.2 Å thick, with its lowest 50% of atoms held and Al and Ni outermost. In rev-vdW-DF2 it had the lowest surface energy of 8 endings of 5 low-index faces that aren't polar, each in its smallest cell, at chemical potentials midway between those of the film's equilibria with its two neighbouring solids. In rev-vdW-DF2's tests of this slab with Cl, CO and an adatom, a finer k-mesh than the energies' moved an energy of adsorption by up to 0.02 eV (1.2%), a wider cell (where the site was the same) by 0.01 eV (1.1%), and more held layers by 0.04 eV (2.9%), where the percentages are of those energies' mean size.", "method": "Plane-wave PAW DFT in our DFT code. rev-vdW-DF2 made the structures and vibrations, from starts that learned potentials proposed, and r²SCAN+rVV10, optB88-vdW and RPBE are single points on those structures. optB88-vdW is close kin to rev-vdW-DF2, so their agreement shows little, and RPBE has no dispersion, so it binds large fragments too weakly. A star marks what is adsorbed. Each fragment is alone in its cell on a clean face, where a film that grows is crowded and rough. Energies are electronic, with no zero-point energy unless they say so. The slab is Al56Ni56, with its lowest 56 atoms held, in a cell of 1.64 nm² by 25 Å, with a dipole correction. Its k-mesh is 2×2 shifted for structures and 3×3 for energies, which are extrapolated from a Gaussian smearing of 0.2 eV. Each energy had a search for lower electronic states. rev-vdW-DF2's also tested for a magnet, and the other methods have spin only where it found one. Wavenumbers are with the slab held still, so by the reduced mass the stretch of a bond to one of its atoms is too low, by up to about half where that atom is much the lighter. Reactants and products are each at their lowest found, and apart, from runs that aren't among those timed here. Atoms count as bonded within 1.22 times the sum of their covalent radii plus 0.1 Å, and hollows of different stacking aren't told apart.", "search": "The learned potential PET-MAD began 32 scans, and refined the lowest, which it also tried at 24 other places. Another learned potential climbed from 32 copies of the lowest tops. DFT tried 5 of the lowest paths, and a lower one may exist. Moves between sites and conformers are taken to be faster than the step. One calculator jumped between all these structures, which is the likely cause of any warning on its trajectory's energy.", "known_errors": ["Against 15 barriers of small molecules on Ru, Rh, Ir and NiAl, derived from measurements (three are those of functionals that match molecular beams, one of them RPBE), the mean absolute error was 0.41 eV (46% of the mean size) in rev-vdW-DF2, 0.50 (55%) in r²SCAN+rVV10, 0.35 (39%) in optB88-vdW and 0.16 (18%) in RPBE. On average rev-vdW-DF2 put the 7 from the gas 0.56 eV (77%) too low, the 5 splittings on the surface 0.29 eV (31%) too low and the 3 recombinations 0.28 eV (22%) too high. In rev-vdW-DF2, 29 differences between them of over 0.2 eV (0.87 on average) were 58% off, and 86% had the right sign. So rev-vdW-DF2 missed our pass mark (0.2 eV and 25%, with differences under 50% off and 85% right in sign). RPBE met it. Trends between faces are barely tested. No measured case had a halogen, a precursor or a large ligand, or was on Mo or a silicide.", "In all 26 whole reactions that were checked against tabulated enthalpies (of metal halides, carbonyls and RuO₄), all four methods put the way from the gaseous precursor to the film too far uphill, by a mean 1.6 to 1.9 eV a molecule (47% to 57% of the mean size). Their spread doesn't show this error, and how it's shared among the steps is unknown.", "A random 162 steps were searched again on PET-MAD alone, about three times as hard and from another seed. In rev-vdW-DF2 its top was over 0.1 eV lower (about 14% of a typical barrier) in 24, and that much higher in 11. Only 10 of the lower ones were converged saddles that lead to the products, and those were at most 0.5 eV lower.", "As a test of the program alone, VASP made r²SCAN+rVV10 single points on the same structures for 1099 steps of smaller fragments without spin. Its barriers differed from our DFT code's by a mean 0.004 eV (0.6% of their mean size), and by at most 0.03."], "outcome": "On the lowest proposed path DFT found no saddle, and its start relaxed straight to the products. The top is no stationary point: DFT relaxed it with its reacting coordinates held where PET-MAD's path was highest, and with springs on any other bond within the adsorbate that was about to part.", "top_above_the_reactants_eV": {"r²SCAN+rVV10": 0.26, "optB88-vdW": 0.14, "RPBE": 0.13}, "reaction_energy_eV": {"rev-vdW-DF2": -1.13, "r²SCAN+rVV10": -1.12, "optB88-vdW": -1.16, "RPBE": -1.33, "range": "0.21 eV, 18% of their mean size (0.04 eV without RPBE)", "signs": "agree"}, "rates": {"about": "By transition-state theory, at kT/h over the highest in free energy of the top and the two sides, with no tunnelling, diffusion or count of equivalent paths. Where two fragments meet, a constant is per site, and is to be multiplied by both coverages. The adsorbate's atoms vibrate harmonically on a rigid slab, with imaginary modes and those under 50 cm⁻¹ raised to that, which understates the entropy of what is loosely bound.", "°C": [200, 300, 400], "forward": {"rev-vdW-DF2_zero_point_change_to_the_top_eV": -0.01, "rev-vdW-DF2_prefactor_over_the_top_at_300_°C_per_s": "1.1e+13", "log10_rate_constant_per_s": {"rev-vdW-DF2": [11.2, 11.5, 11.8], "r²SCAN+rVV10": [10.3, 10.8, 11.2], "optB88-vdW": [11.6, 11.9, 12.1], "RPBE": [11.7, 12.0, 12.2], "range": [1.4, 1.2, 1.0], "range_without_RPBE": [1.3, 1.1, 0.9]}}, "backward": {"rev-vdW-DF2_zero_point_change_to_the_top_eV": 0.0, "rev-vdW-DF2_prefactor_over_the_top_at_300_°C_per_s": "2.9e+12", "log10_rate_constant_per_s": {"rev-vdW-DF2": [-1.5, 0.9, 2.7], "r²SCAN+rVV10": [-2.3, 0.3, 2.1], "optB88-vdW": [-1.4, 1.0, 2.7], "RPBE": [-3.1, -0.4, 1.5], "range": [1.7, 1.4, 1.2], "range_without_RPBE": [0.9, 0.7, 0.6]}}}, "in_rev-vdW-DF2": {"apart": {"Ni(cyclo[C(CHCH3)CHCHCHCH])(EtCp)*": "Ni to 1 Al and 2 Ni; C to 1 Ni (×2); C to 1 Al and 1 Ni; C to 1 Al (×2)", "Ni(EtCp)*": "Ni to 2 Al and 2 Ni", "cyclo[C(CHCH3)CHCHCHCH]*": "C to 1 Al (×2); C to 1 Ni (×2); C to 1 Al and 1 Ni"}, "along_the_path": {"top": {"eV_against_the_top_on_the_structures_mesh": 0.0, "parting_Ni1–C25_Å": 2.51, "bonded": "Ni to 2 Al and 2 Ni; C to 1 Al (×2); C to 1 Ni (×2)"}, "after": {"eV_against_the_top_on_the_structures_mesh": -0.05, "parting_Ni1–C25_Å": 3.0, "bonded": "Ni to 2 Al and 2 Ni; C to 1 Al (×2); C to 1 Ni (×3)"}}, "at_the_top": {"bonds_to_the_slab_Å": {"Ni1–Ni(s)": [2.4, 2.56], "Ni1–Al(s)": [2.64, 2.65], "C22–Al(s)": [2.08], "C25–Ni(s)": [2.09], "C27–Al(s)": [2.33], "C31–Ni(s)": [2.15]}, "own_bonds_Å": {"C2–C6": 1.53, "Ni1–C9": 2.31, "C6–C9": 1.5, "Ni1–C10": 2.17, "C9–C10": 1.42, "Ni1–C12": 2.09, "C10–C12": 1.44, "Ni1–C14": 2.15, "C12–C14": 1.44, "Ni1–C16": 2.28, "C9–C16": 1.43, "C14–C16": 1.42, "C18–C22": 1.52, "C22–C24": 1.46, "C24–C25": 1.48, "C25–C27": 1.48, "C27–C29": 1.39, "C24–C31": 1.44, "C29–C31": 1.45}, "bader_charge_e": -1.34, "bader_charges_e": {"Ni1": -0.0, "C2": 0.03, "C6": 0.06, "C9": -0.07, "C10": -0.12, "C12": -0.12, "C14": -0.11, "C16": -0.11, "C18": 0.03, "C22": -0.46, "C24": -0.1, "C27": -0.29, "C29": -0.12, "C31": -0.14}, "work_function_eV": {"clean": 4.87, "with_it": 4.02}, "d_band_centre_of_the_bonded_atoms_when_clean_eV": -1.54, "largest_move_of_a_slab_atom_Å": 0.28, "wavenumbers_cm-1": "29 43 50 67 73 98 110 112 119 152 171 186 206 207 211 225 242 254 265 287 310 322 397 417 430 549 560 564 599 611 615 724 754 763 779 788 792 799 812 834 852 863 864 890 895 956 973 973 1011 1019 1023 1031 1038 1046 1053 1059 1069 1155 1176 1191 1222 1243 1255 1292 1295 1331 1340 1344 1354 1369 1385 1392 1417 1425 1428 1439 1444 1459 1471 2891 2909 2927 2935 2947 2958 2974 2995 3003 3016 3087 3097 3099 3117 3124 3126 3133", "structure_Å": "Ni1 0.00 0.00 1.81; C2 -2.24 2.44 4.32; H3 -1.58 3.29 4.56; H4 -2.45 2.49 3.24; H5 -3.18 2.58 4.86; C6 -1.59 1.11 4.71; H7 -2.30 0.28 4.58; H8 -1.35 1.12 5.79; C9 -0.33 0.80 3.96; C10 0.41 1.68 3.12; H11 0.16 2.71 2.90; C12 1.60 1.00 2.69; H13 2.44 1.46 2.17; C14 1.58 -0.33 3.24; H15 2.35 -1.09 3.12; C16 0.40 -0.44 4.01; H17 0.08 -1.32 4.57; C18 -0.59 -3.78 3.02; H19 -0.90 -3.64 4.07; H20 -0.03 -4.72 2.95; H21 0.11 -2.97 2.76; C22 -1.80 -3.83 2.09; H23 -2.39 -4.73 2.26; C24 -2.65 -2.65 2.00; C25 -2.16 -1.26 2.04; H26 -1.38 -1.13 2.80; C27 -3.37 -0.42 2.24; H28 -3.36 0.63 2.50; C29 -4.49 -1.25 2.27; H30 -5.51 -0.92 2.46; C31 -4.09 -2.62 2.04; H32 -4.69 -3.48 2.34; Al(s) 0.91 -1.81 0.11; Al(s) -1.36 1.45 0.07; Ni(s) -1.54 -1.06 0.06; Ni(s) 1.03 0.68 -0.25; Al(s) -1.37 -3.70 0.05; Al(s) -3.88 -0.15 -0.02; Ni(s) -3.93 -2.82 -0.10"}}, "notes": ["Whatever has over nine atoms other than H is in a wider cell than the rest. Each energy is taken against its own cell's clean slab.", "Another path has a saddle in rev-vdW-DF2, at +0.45 eV from this top."], "doubts": ["Some of these results are doubtful; see the notes after them."], "notes_on_the_results": {"doubts": ["Ni(cyclo[C(CHCH3)CHCHCHCH])(EtCp)* has a ring that lies on the slab, and holds its Ni by only one carbon, so it's well on the way to splitting."]}, "run_times": ["a search for a fragment's poses with the learned potential PET-MAD (144 atoms): 1,929 s on 16 vCPUs (AMD EPYC).", "a search for a step's saddles with the learned potential PET-MAD (144 atoms): 1,610 s on 16 vCPUs (AMD EPYC).", "rev-vdW-DF2 search for a saddle and its ends in our DFT code, with the learned potential PET-MAD choosing the steps, 2 runs (144 atoms): 2,187 to 2,401 s each on 16 vCPUs (AMD EPYC, Intel Xeon).", "rev-vdW-DF2 relaxation of a slab in our DFT code (112 atoms): 39 s on 16 vCPUs (AMD EPYC).", "rev-vdW-DF2 single point on a slab in our DFT code, with a search for lower electronic states, 3 runs (112 to 144 atoms): 30 to 395 s each on 16 vCPUs (AMD EPYC).", "r²SCAN+rVV10 single point on a slab in our DFT code, with a search for lower electronic states, 2 runs (112 to 144 atoms): 181 to 336 s each on 16 vCPUs (AMD EPYC, Intel Xeon).", "optB88-vdW single point on a slab in our DFT code, with a search for lower electronic states, 2 runs (112 to 144 atoms): 49 to 99 s each on 16 vCPUs (AMD EPYC).", "RPBE single point on a slab in our DFT code, with a search for lower electronic states, 2 runs (112 to 144 atoms): 39 to 90 s each on 16 vCPUs (AMD EPYC, Intel Xeon).", "searches for saddles and their ends with a learned potential, and not DFT (144 atoms): 30 s on one shared H100.", "rev-vdW-DF2 force constants of an adsorbate by finite differences in our DFT code, 6 runs (144 atoms): 655 to 1,157 s each on 16 vCPUs (AMD EPYC)."]}